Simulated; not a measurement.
{"formula": "MgP4", "space_group": "P2_1/c", "property": "band gap under pressure", "method": {"name": "r²SCAN, from cells of slightly less and more volume with the shape and atoms relaxed, at 0 K", "program": "dft", "known_error": "In our tests of r²SCAN on nine mostly stiff crystals without moments, the gap's dE/d ln V was on average 1.0 eV from the measured one and its dE/dP 7 meV per GPa, though a soft crystal's error per GPa can be many times that."}, "values": {"gap_slope_with_pressure_meV_per_GPa": -44.6, "gap_slope_with_log_volume_eV": 2.8, "least_direct_gap_slope_with_log_volume_eV": 3.12, "hydrostatic_bulk_modulus_GPa": 62.9}, "structure": {"cell": {"a": 5.175, "b": 5.104, "c": 7.56, "beta": 98.77}, "sites": [["Mg", "2a", 0, 0, 0], ["P", "4e", 0.2535, 0.2061, 0.7536], ["P", "4e", 0.3975, 0.6086, 0.0994]], "relaxed_in": "r²SCAN", "starting_structure": "a measured one from the Crystallography Open Database"}, "ground_state": {"method": "r²SCAN", "program": "dft", "energy_above_hull_meV_per_atom": 0, "band_gap_eV": 0.77, "magnetic_order": "none"}, "notes_on_the_results": {"notes": ["With 2% less and more volume (steps of 0.02 in ln V), and the shape and atoms relaxed, the pressure changes by +1.31 and −1.21 GPa, which is a bulk modulus of 62.9 GPa. Each 1% of volume changes a by 0.39%, b by 0.34% and c by 0.25%, and the angles too.", "The r²SCAN gap changes by −58 meV when squeezed and by +54 meV when stretched, so dE/d ln V is 2.80 eV and dE/dP is −44.6 meV per GPa.", "The least direct gap changes by −64 meV when squeezed and by +60 meV when stretched, so its dE/d ln V is 3.12 eV and its dE/dP is −49.6 meV per GPa.", "The remaining notes are on the crystal's structure and ground state.", "At its size, the gap in r²SCAN is typically 20 to 40% too narrow, by our tests, and can be under half the real one."]}, "run_times": {"this_property": ["r²SCAN relaxation in a fixed cell, 9 runs (10 atoms, 200 k-points): from 6 s (1 step) to 17 s (4 steps) on 16 vCPUs (AMD EPYC), summing to 1.7 min.", "r²SCAN single point with band energies, 3 runs (10 atoms, 120 k-points): from 10 s (bands at 55 k-points) to 12 s (bands at 70 k-points) on 4 vCPUs (AMD EPYC), summing to 33 s.", "Together these used 30 vCPU-minutes."]}}